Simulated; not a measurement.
{"title": "Selective deposition: binding and first reactions of SiMe₃Cl [chlorotrimethylsilane] on bare Mo(110)", "notation": "A star marks what is bound to the surface. Me is methyl.", "series": [{"series": "Selective deposition: SiMe₃Cl [chlorotrimethylsilane] on each surface", "what_changes": "the surface"}, {"series": "Selective deposition: each inhibitor on bare Mo(110)", "what_changes": "the inhibitor"}], "method": {"slab": "The slab was cut from the bulk crystal, with 4 atomic layers. The lowest 2 are held at the bulk's places. For this record DFT relaxed all but the 32 held atoms of the slab's 64 (Mo₆₄), in a periodic cell of 10.89 by 10.89 Å at 109° (1.12 nm²) that is 25 Å high.", "dft": "Plane-wave PAW DFT, with a cutoff of 510 eV (around which the plane waves fade out), a 3×3 mesh of k-points centred on Γ, Gaussian smearing of 0.2 eV and a dipole correction. Each gas is one molecule in a box, at the same cutoff. Structures were converged on r²SCAN+rVV10's own forces, to 0.03 eV/Å unless a doubt says otherwise, by our optimiser, in which a learned potential only chooses the next point. Each energy is then a single point with a search for lower electronic states, magnetic ones included. The values in optB88-vdW, rev-vdW-DF2 and RPBE are such single points on r²SCAN+rVV10's structures, and not those methods' own minima or saddles. RPBE has no dispersion term, so can put a state that dispersion binds, as it does a large adsorbed molecule, far too high.", "search_for_poses": "Poses of the whole molecule were proposed by the learned potential PET-MAD-S 1.6.0 and another learned potential, from 240 starts and by brief heating. DFT relaxed 7 of the lowest. The bound state is the lowest that stayed whole, of those and of the reactions' own starts, and a lower one may exist.", "search_for_reactions": "The sorts of reaction were chosen by rule, from the molecule's groups and the face's sites. Each was searched with the potential PET-MAD (PET-MAD-S 1.6, learned from r²SCAN without spin), with D3(BJ) added, from many docked starts at a few sites of each kind and from the lowest poses, by climbing from half-made bonds and by driving them. DFT followed the likeliest paths of the likeliest sorts, going by their tops and by how firmly their products are held. A product is its own path's, and a lower one may lie at another site. A saddle has a negative curvature in DFT, and was followed down on both sides. No barrier was searched for between the gas, the bound state and a path's own start. A lower path, or another reaction altogether, may exist.", "warnings": "The optimiser's points go through the program's interface for dynamics, which can warn of a trajectory's energy whenever the search jumps to an unrelated structure. A real change of electronic state at a given structure shows against its single point, and is then listed as a doubt.", "states": "All of these are r²SCAN+rVV10's, unless a key names another method. An atom's number is its place in the cell, and a bonded neighbour is any atom within about 1.3 times the sum of the covalent radii, which at a saddle can be a mere contact. Energies count from the surface before the step, with any arriving gas far away. An imaginary wavenumber is from DFT's curvature along a direction that the optimiser's model gave, so its size is a lower limit. Where a molecule has no bound empty level, its LUMO is a state of its box. A d band's centre is taken from 10 eV below the Fermi level to 5 eV above. The dipole is the whole cell's, and is positive where its positive end is on top. Lists of vibrations hold the other atoms still, and so can give a smaller imaginary one. Positions are those of the molecule and the atoms that hold it, with the vacuum along +z."}, "known_errors": ["This method's transition states missed our check against measurements: r²SCAN+rVV10 put 18 of 19, mostly of small molecules on silicon and metals, lower against the gas than experiments do, and was off by 0.38 eV on average (76% of their mean size, or 3.7 decades in a rate at 250 °C), and rev-vdW-DF2 by 0.30 eV (59%). A second check judged r²SCAN+rVV10's mean errors by pass marks that we fixed beforehand. Its measurements are mostly of small molecules, and its desorptions mostly of weakly bound ones, near 200 K. The 55 free-energy barriers to desorption from metals were 22% off, mostly too high, which passes, but is no better than guessing one value for all (rev-vdW-DF2 was 30% off, mostly too low, and misses). Without Au and Ag r²SCAN+rVV10's error is 32%, which would miss. The 31 on bare oxides and graphite were 18% off, which passes (rev-vdW-DF2 was 29% off, and misses). The 20 prefactors of desorption were 1.5 decades off, mostly too high, which only just passes, but is no better than guessing one value for all. The 16 free-energy barriers to a first reaction on metals were 26% off, mostly too low, which misses (rev-vdW-DF2 was 26% off, mostly too low, and misses). The 14 free-energy barriers to a layer's decomposition on metals were 51% off, mostly too high, which misses, and is no better than guessing one value for all (rev-vdW-DF2 was 50% off, and misses). The worst was four times too high, in a perfect layer that left its fragments no free site, and 3 more layers gave no value. The 10 chances that a precursor reacts at a collision were 4.2 decades off, too high in 8, which misses, and is no better than guessing one value for all (rev-vdW-DF2 was 4.0 decades off, too high in 8, and misses). About half of those references are our estimates from the dose that saturates a face, whereas the calculation is for its best site. The 12 chances that H₂ or CH₄ reacts at a collision with a metal were 1.6 decades off, too high in 12, which passes (rev-vdW-DF2 was 1.0 decades off, too high in 10, and passes). The 43 full layers' densities were 27% off, which misses. On metals the outcome was right for 42 of 43 molecules that react on heating, and 18 of 27 that leave whole, which misses. Another 5 of its slowest cases hadn't ended. No rate was checked for a precursor of Mo, Ru or Hf, on a native oxide, or for any precursor on a layer.", "In r²SCAN+rVV10, 39 bound states moved by 0.02 eV on average (1% of the binding), and by 0.2 eV at most. The tops of 34 fastest reactions moved by 0.11 eV (11% of the barrier): four were lower by 0.1 to 0.5 eV, and three were higher, the worst by 0.8 and 1.2 eV. Once a slower reaction's top fell by 0.5 eV, which made it the fastest. Both searches share their potentials and their rules for sites, so they can miss the same path.", "Outside the rates, energies are electronic ones, extrapolated to no smearing, with no zero-point, thermal or entropy terms and no spin–orbit coupling. They hold for this slab and coverage, and the slab's size wasn't varied for this case.", "The face is one ideal slab, without steps, defects or impurities other than any that its description names, and it carries one such molecule in each cell.", "These are calculated steps on ideal slabs, and no forecast of whether or where a film grows, even where the methods agree. A rule that we built on such steps called 22 of 50 published cases of selective deposition rightly (44%), where always saying “no selectivity” gets 25."], "binding": {"value": {"quantity": "adsorption energy, which is negative where it binds. With its sign turned it's the barrier to desorption, if none lies in the way of adsorption", "eV": {"r²SCAN+rVV10": -0.79, "optB88-vdW": -0.76, "rev-vdW-DF2": -0.68, "RPBE": 0.2}, "agreement": "The slab's 3 methods with dispersion agree on the sign, and span 0.11 eV, or 14% of r²SCAN+rVV10's value. RPBE, without dispersion, has the opposite sign to r²SCAN+rVV10."}, "relaxed_poses_above_the_lowest_in_r²SCAN+rVV10_eV": "0.00 (it reacted), 0.00 (it reacted), 1.32, 1.33, 1.34, 1.34, 1.34. These are the relaxations' own energies, before any search for a lower magnetic state.", "held_by": "1 bond between its Cl and the face's Mo", "shortest_distances_Å": {"its Cl to the face's Mo": 2.64}, "its_most_stretched_bond": "Si–Cl, by 3%", "states": {"the surface alone": {"bonded_neighbours_Å": {"Mo49": "10 Mo at 2.65 to 3.15", "Mo53": "10 Mo at 2.65 to 3.14"}, "bader_charges_e": {"Mo49": -0.07, "Mo53": -0.07}, "work_function_eV": 4.74, "d_band_centres_from_the_fermi_level_eV": {"Mo49": -0.34, "Mo53": -0.34}, "dipole_e_Å": 0.08}, "the free molecule": {"bonded_neighbours_Å": {"H69": "C66 1.09", "Cl78": "Si65 2.08"}, "bader_charges_e": {"H69": 0.01, "Cl78": -0.81}, "homo_lumo_gap_eV": {"r²SCAN+rVV10": 7.09}}, "the bound molecule": {"bonded_neighbours_Å": {"Mo49": "Cl78 2.64, 10 Mo at 2.71 to 3.17", "Mo53": "10 Mo at 2.63 to 3.17", "H69": "C66 1.10", "Cl78": "Si65 2.15, Mo49 2.64"}, "bader_charges_e": {"Mo49": 0.1, "Mo53": -0.05, "H69": 0.01, "Cl78": -0.81, "sum over the atoms from the gas": -0.06}, "work_function_eV": 3.58, "dipole_e_Å": 0.79}}, "vibrations": {"method": "r²SCAN+rVV10, harmonic, with imaginary wavenumbers written as negative", "moving_atoms": "C3H9ClSi", "zero_point_energy_less_the_reactants_eV": -0.02, "wavenumbers_per_cm": [3118, 3104, 3102, 3100, 3061, 3053, 3022, 2981, 2959, 1454, 1446, 1434, 1430, 1418, 1416, 1276, 1269, 1264, 863, 855, 836, 765, 760, 692, 691, 671, 630, 410, 236, 225, 214, 185, 172, 166, 159, 116, 98, 64, 38, 32, 20, -7]}, "positions_Å": "Mo49 3.63 5.13 12.67; Mo53 6.37 5.14 12.58; Si65 4.70 5.89 16.64; C66 6.42 5.32 16.26; H67 7.11 5.68 17.03; H68 6.49 4.23 16.22; H69 6.77 5.73 15.30; C70 4.10 5.30 18.30; H71 3.06 5.57 18.46; H72 4.20 4.22 18.38; H73 4.70 5.76 19.09; C74 4.44 7.71 16.40; H75 3.39 7.98 16.53; H76 5.03 8.27 17.13; H77 4.75 8.04 15.41; Cl78 3.38 4.87 15.29"}, "reactions": [{"sort": "scission of its Si–Cl bond", "equation": "SiMe₃Cl → SiMe₃* + Cl*", "reacting_bonds": {"where_the_path's_search_began": "with only the ligand brought to a Mo atom bonded to ten Mo", "bonds_to_break": ["Si65–Cl78"], "pairs_that_the_search_drew_together": ["Cl78–Mo62"]}, "outcome": "One saddle was found on the path. The product has a lower form, which a learned potential found and DFT relaxed, and the way to it wasn't calculated. The reaction energy is that form's.", "values": [{"quantity": "barrier, from the bound molecule to the highest saddle", "eV": {"r²SCAN+rVV10": 0.37, "optB88-vdW": 0.42, "rev-vdW-DF2": 0.36, "RPBE": 0.66}, "agreement": "The slab's 3 methods with dispersion span 0.06 eV, or 16% of r²SCAN+rVV10's value."}, {"quantity": "energy of the highest saddle, from the reactants apart", "eV": {"r²SCAN+rVV10": -0.42, "optB88-vdW": -0.34, "rev-vdW-DF2": -0.33, "RPBE": 0.86}, "agreement": "The slab's 3 methods with dispersion agree on the sign, and span 0.09 eV, or 21% of r²SCAN+rVV10's value. RPBE, without dispersion, has the opposite sign to r²SCAN+rVV10."}, {"quantity": "reaction energy with all the products on the surface, from the reactants apart", "eV": {"r²SCAN+rVV10": -2.64, "optB88-vdW": -2.25, "rev-vdW-DF2": -2.35, "RPBE": -0.82}, "agreement": "The slab's 3 methods with dispersion agree on the sign, and span 0.39 eV, or 15% of r²SCAN+rVV10's value. RPBE, without dispersion, has the same sign as r²SCAN+rVV10."}], "notes": ["Where two minima follow each other on the path, the saddle between them wasn't located. They can differ in conformation or in bonding.", "In the potential, 9 of the 16 paths that were found reached the product with no saddle."], "states": [{"state": "the path's start", "is": "a minimum", "energy_eV": -0.79, "lengths_Å": {"Si65–Cl78": 2.15, "Cl78–Mo62": 3.97}, "bonded_neighbours_Å": {"Mo62": "10 Mo at 2.63 to 3.16", "Si65": "C70 1.85, C74 1.85, C66 1.86, Cl78 2.15", "Cl78": "Si65 2.15, Mo58 2.64"}, "bader_charges_e": {"Mo62": -0.06, "Si65": 2.93, "Cl78": -0.81, "sum over the atoms from the gas": -0.06}, "work_function_eV": 3.58, "dipole_e_Å": 0.79, "other_bonds_since_the_reactants": "Mo58–Cl78 formed"}, {"state": "intermediate 1", "is": "a minimum", "energy_eV": -0.78, "lengths_Å": {"Si65–Cl78": 2.19, "Cl78–Mo62": 2.76}, "other_bonds_since_the_reactants": "Mo58–Cl78 formed"}, {"state": "the saddle", "is": "a saddle", "energy_eV": -0.42, "lengths_Å": {"Si65–Cl78": 2.39, "Cl78–Mo62": 2.59}, "imaginary_wavenumber_per_cm": 172, "bonded_neighbours_Å": {"Mo62": "Cl78 2.59, 10 Mo at 2.65 to 3.16", "Si65": "C74 1.86, C66 1.86, C70 1.87, Cl78 2.39", "Cl78": "Si65 2.39, Mo58 2.53, Mo62 2.59, Mo57 2.98"}, "bader_charges_e": {"Mo62": 0.07, "Si65": 2.7, "Cl78": -0.77, "sum over the atoms from the gas": -0.23}, "work_function_eV": 3.61, "dipole_e_Å": 0.76, "other_bonds_since_the_reactants": "Mo57–Cl78 and Mo58–Cl78 formed"}, {"state": "the path's end", "is": "a minimum", "energy_eV": -2.14, "lengths_Å": {"Si65–Cl78": 3.21, "Cl78–Mo62": 2.55}, "bonded_neighbours_Å": {"Mo62": "Cl78 2.55, 10 Mo at 2.67 to 3.18", "Si65": "C74 1.89, C66 1.89, C70 1.92, Mo59 2.67, Mo58 2.75", "Cl78": "Mo57 2.49, Mo62 2.55, Mo58 2.61"}, "bader_charges_e": {"Mo62": 0.09, "Si65": 1.96, "Cl78": -0.66, "sum over the atoms from the gas": -0.91}, "work_function_eV": 4.12, "dipole_e_Å": 0.44, "other_bonds_since_the_reactants": "Mo57–Cl78, Mo58–Si65, Mo58–Cl78, Mo59–Si65, Mo59–C70 and Mo59–H72 formed"}, {"state": "the settled product", "bonded_neighbours_Å": {"Mo62": "Cl78 2.58, 10 Mo at 2.67 to 3.15", "Si65": "C74 1.89, C66 1.92, C70 1.92, Mo63 2.64, Mo64 2.73, Mo59 2.75", "Cl78": "Mo58 2.51, Mo57 2.58, Mo62 2.58"}, "bader_charges_e": {"Mo62": 0.09, "Si65": 1.83, "Cl78": -0.66}, "work_function_eV": 4.0, "dipole_e_Å": 0.52}], "vibrations_at_its_top": {"method": "r²SCAN+rVV10, harmonic, with imaginary wavenumbers written as negative", "moving_atoms": "C3H9ClSi", "zero_point_energy_less_the_reactants_eV": -0.04, "wavenumbers_per_cm": [3118, 3112, 3105, 3093, 3054, 3014, 2983, 2981, 2907, 1452, 1444, 1431, 1424, 1422, 1395, 1275, 1268, 1245, 859, 849, 818, 770, 739, 691, 676, 662, 612, 273, 254, 231, 214, 199, 184, 178, 159, 108, 104, 92, 44, 32, 14, -171]}, "positions_Å": {"the saddle": "Mo57 -1.81 5.11 12.57; Mo58 -2.78 7.75 12.64; Mo62 0.03 7.67 12.61; Si65 -2.43 8.91 15.98; C66 -2.83 7.69 17.34; H67 -3.19 8.24 18.21; H68 -3.62 7.01 17.02; H69 -1.96 7.10 17.63; C70 -3.93 10.00 15.81; H71 -4.02 10.53 16.77; H72 -3.85 10.79 15.05; H73 -4.85 9.44 15.63; C74 -0.90 9.90 16.27; H75 -0.67 10.58 15.44; H76 -1.06 10.52 17.16; H77 -0.02 9.27 16.44; Cl78 -1.42 7.16 14.70", "the settled product": "Mo57 -1.79 5.12 12.62; Mo58 -2.79 7.73 12.61; Mo59 -3.62 10.25 12.71; Mo62 0.02 7.69 12.61; Mo63 -0.89 10.28 12.59; Mo64 -1.80 12.84 12.70; Si65 -2.06 11.11 14.80; C66 -3.77 10.42 15.32; H67 -4.27 11.17 15.93; H68 -4.58 10.11 14.60; H69 -3.61 9.52 15.91; C70 -2.04 12.95 15.32; H71 -1.97 13.81 14.58; H72 -2.96 13.17 15.87; H73 -1.17 13.11 15.96; C74 -0.87 10.31 16.04; H75 0.14 10.71 15.93; H76 -1.22 10.53 17.05; H77 -0.82 9.22 15.92; Cl78 -1.46 6.81 14.53"}}, {"sort": "a reaction in which its Si–Cl bond parts", "equation": "SiMe₃Cl → SiC₃H₉* + Cl*", "reacting_bonds": {"where_the_path's_search_began": "as in a pose that reacted while it was relaxed", "bonds_to_break": ["Si65–Cl78"], "pairs_that_the_search_drew_together": ["Cl78–Mo62", "Si65–Mo59"]}, "outcome": "Two saddles were found on the path. The product has a lower form, which a learned potential found and DFT relaxed, and the way to it wasn't calculated. The reaction energy is that form's.", "values": [{"quantity": "barrier, from the bound molecule to the highest saddle", "eV": {"r²SCAN+rVV10": 0.38, "optB88-vdW": 0.44, "rev-vdW-DF2": 0.37, "RPBE": 0.71}, "agreement": "The slab's 3 methods with dispersion span 0.07 eV, or 18% of r²SCAN+rVV10's value."}, {"quantity": "energy of the highest saddle, from the reactants apart", "eV": {"r²SCAN+rVV10": -0.42, "optB88-vdW": -0.33, "rev-vdW-DF2": -0.32, "RPBE": 0.91}, "agreement": "The slab's 3 methods with dispersion agree on the sign, and span 0.10 eV, or 24% of r²SCAN+rVV10's value. RPBE, without dispersion, has the opposite sign to r²SCAN+rVV10."}, {"quantity": "reaction energy with all the products on the surface, from the reactants apart", "eV": {"r²SCAN+rVV10": -2.64, "optB88-vdW": -2.25, "rev-vdW-DF2": -2.35, "RPBE": -0.82}, "agreement": "The slab's 3 methods with dispersion agree on the sign, and span 0.39 eV, or 15% of r²SCAN+rVV10's value. RPBE, without dispersion, has the same sign as r²SCAN+rVV10."}], "states": [{"state": "saddle 2", "is": "a saddle", "energy_eV": -0.42, "lengths_Å": {"Si65–Cl78": 2.36, "Cl78–Mo62": 2.6, "Si65–Mo59": 3.67}, "imaginary_wavenumber_per_cm": 165, "bonded_neighbours_Å": {"Mo59": "10 Mo at 2.64 to 3.16", "Mo62": "Cl78 2.60, 10 Mo at 2.65 to 3.17", "Si65": "C74 1.86, C66 1.87, C70 1.87, Cl78 2.36", "Cl78": "Si65 2.36, Mo58 2.54, Mo62 2.60"}, "bader_charges_e": {"Mo59": -0.01, "Mo62": 0.07, "Si65": 2.71, "Cl78": -0.78, "sum over the atoms from the gas": -0.24}, "work_function_eV": 3.63, "dipole_e_Å": 0.75, "other_bonds_since_the_reactants": "Mo58–Cl78 formed"}, {"state": "the settled product", "bonded_neighbours_Å": {"Mo59": "H68 2.12, C66 2.62, 10 Mo at 2.65 to 3.17, Si65 2.75", "Mo62": "Cl78 2.58, 10 Mo at 2.67 to 3.15", "Si65": "C74 1.89, C66 1.92, C70 1.92, Mo63 2.64, Mo64 2.73, Mo59 2.75", "Cl78": "Mo58 2.51, Mo57 2.58, Mo62 2.58"}, "bader_charges_e": {"Mo59": 0.14, "Mo62": 0.09, "Si65": 1.83, "Cl78": -0.66}, "work_function_eV": 4.0, "dipole_e_Å": 0.52}]}, {"sort": "scission of one of its C–H bonds", "equation": "SiMe₃Cl → C₃H₈ClSi* + H*, by C–H scission", "reacting_bonds": {"where_the_path's_search_began": "at a C bonded to three H and one Si, over one Mo atom", "bonds_to_break": ["C70–H71"], "pairs_that_the_search_drew_together": ["H71–Mo50", "C70–Mo50"]}, "outcome": "One saddle was found on the path. The product has a lower form, which a learned potential found and DFT relaxed, and the way to it wasn't calculated. The reaction energy is that form's.", "values": [{"quantity": "barrier, from the bound molecule to the highest saddle", "eV": {"r²SCAN+rVV10": 0.58, "optB88-vdW": 0.68, "rev-vdW-DF2": 0.59, "RPBE": 0.94}, "agreement": "The slab's 3 methods with dispersion span 0.10 eV, or 17% of r²SCAN+rVV10's value."}, {"quantity": "energy of the highest saddle, from the reactants apart", "eV": {"r²SCAN+rVV10": -0.22, "optB88-vdW": -0.08, "rev-vdW-DF2": -0.09, "RPBE": 1.14}, "agreement": "The slab's 3 methods with dispersion agree on the sign, and span 0.14 eV, or 64% of r²SCAN+rVV10's value. RPBE, without dispersion, has the opposite sign to r²SCAN+rVV10."}, {"quantity": "reaction energy with all the products on the surface, from the reactants apart", "eV": {"r²SCAN+rVV10": -1.75, "optB88-vdW": -1.44, "rev-vdW-DF2": -1.51, "RPBE": -0.1}, "agreement": "The slab's 3 methods with dispersion agree on the sign, and span 0.31 eV, or 18% of r²SCAN+rVV10's value. RPBE, without dispersion, has the same sign as r²SCAN+rVV10."}], "states": [{"state": "the saddle", "is": "a saddle", "energy_eV": -0.22, "lengths_Å": {"C70–H71": 1.47, "H71–Mo50": 1.83, "C70–Mo50": 2.43}, "imaginary_wavenumber_per_cm": 1090, "bonded_neighbours_Å": {"Mo50": "H71 1.83, C70 2.43, 10 Mo at 2.71 to 3.21", "C70": "H72 1.10, H73 1.10, Si65 1.85, Mo50 2.43", "H71": "Mo50 1.83"}, "bader_charges_e": {"Mo50": 0.22, "C70": -1.04, "H71": -0.15, "sum over the atoms from the gas": -0.45}, "work_function_eV": 3.69, "dipole_e_Å": 0.71, "other_bonds_since_the_reactants": "Mo49–Cl78 formed"}, {"state": "the settled product", "bonded_neighbours_Å": {"Mo50": "C70 2.36, 10 Mo at 2.63 to 3.18", "C70": "H73 1.13, H72 1.15, Si65 1.87, Mo62 2.34, Mo50 2.36, Mo61 2.47", "H71": "Mo55 1.93, Mo51 2.03, Mo56 2.04"}, "bader_charges_e": {"Mo50": 0.18, "C70": -1.27, "H71": -0.5}, "work_function_eV": 3.78, "dipole_e_Å": 0.66}]}], "rates": {"about": "Rates are by transition-state theory, from each named method's energies on r²SCAN+rVV10's structures, with a value for each temperature. The spread is the range of the methods' logarithms. rev-vdW-DF2 and optB88-vdW are close kin, so their agreement shows little. Gases are ideal, with their translation, rigid rotation, symmetry number and spin. Calculated vibrations are r²SCAN+rVV10's harmonic ones, of the whole molecule and of the surface's light atoms that it engages. A small imaginary one counts as real, and any under 50 cm⁻¹ is raised to that. Estimated vibrations come from a rule of ours, which turns a gas's rigid motions into soft vibrations and is fitted to calculated ones, so their prefactors are only typical ones. On 919 calculated states, most of them outside that fit, it misses the free energy's thermal part by 12% on average (about 13-fold in a rate at 280 °C), and by far more with bulky ligands, so it's shifted to match a like calculated state where there is one. Every site is taken to cover 0.2 nm², to match the calculated one, to ignore its neighbours and to trap each molecule that strikes it while it's empty. Desorption follows from that by detailed balance. “At once” marks a constant over kT/h, about 10¹³ s⁻¹, where this theory fails and no spread is given. A reaction's rate is how fast an unreacted site is converted for good, if that were its only reaction. A product can fall back until its by-product leaves, or until a further step uses it up, which is assumed to take a second. Only the time that a site spends unreacted is counted, so a rate can exceed that step's. An H atom that splits off an arriving molecule on a metal is assumed not to return. The rate includes the wait for a molecule, so it can't exceed the collisions, and methods that all reach that limit may still differ on the barrier. Tunnelling, other conformers and a weakly bound molecule's free gliding are left out, so the spread isn't the whole error. These are single steps on an ideal face, and not rates of growth.", "celsius": [150, 250, 350, 450], "gas_pressure_Pa": 10, "log10_collisions_with_a_site_per_second": [4.4, 4.3, 4.3, 4.3], "the_whole_molecule": {"vibrations": "calculated", "entropy_of_adsorption_J_per_mol_K_at_250_C_and_1_bar": -146, "desorption": {"log10_prefactor_per_second_at_250_C": 15.8, "arrhenius_activation_energy_eV_at_250_C": {"r²SCAN+rVV10": 0.7, "rev-vdW-DF2": 0.59, "optB88-vdW": 0.67}, "log10_rate_constant_per_second": {"r²SCAN+rVV10": [7.3, 9.0, 10.1, 10.8], "rev-vdW-DF2": [8.7, 10.0, 10.9, 11.6], "optB88-vdW": [7.7, 9.3, 10.3, 11.0], "spread": [1.4, 1.0, 0.8, 0.8]}}, "log10_share_of_sites_taken_if_it_did_not_react": {"r²SCAN+rVV10": [-3.0, -4.6, -5.7, -6.5], "rev-vdW-DF2": [-4.3, -5.7, -6.6, -7.3], "optB88-vdW": [-3.3, -4.9, -6.0, -6.7], "spread": [1.3, 1.1, 0.9, 0.8]}}, "reactions": [{"equation": "SiMe₃Cl → SiMe₃* + Cl*", "vibrations": "calculated", "over_its_transition_state_from_the_bound_molecule": {"log10_prefactor_per_second_at_250_C": 12.1, "arrhenius_activation_energy_eV_at_250_C": {"r²SCAN+rVV10": 0.36, "rev-vdW-DF2": 0.34, "optB88-vdW": 0.4}, "log10_rate_constant_per_second": {"r²SCAN+rVV10": [7.8, 8.6, 9.2, 9.6], "rev-vdW-DF2": [8.1, 8.8, 9.4, 9.7], "optB88-vdW": [7.3, 8.2, 8.8, 9.3], "spread": [0.8, 0.6, 0.6, 0.4]}}, "log10_reverse_rate_constant_per_second": {"r²SCAN+rVV10": [-12.8, -7.6, -4.1, -1.6], "rev-vdW-DF2": [-10.4, -5.7, -2.5, -0.2], "optB88-vdW": [-9.0, -4.6, -1.6, 0.6], "spread": [3.8, 3.0, 2.5, 2.2]}, "log10_chance_that_a_colliding_molecule_reacts_before_it_leaves": {"r²SCAN+rVV10": [-0.1, -0.5, -0.9, -1.2], "rev-vdW-DF2": [-0.7, -1.2, -1.6, -2.1], "optB88-vdW": [-0.6, -1.1, -1.5, -2.4], "spread": [0.6, 0.7, 0.7, 1.2]}, "log10_rate_per_site_per_second_if_it_were_the_only_reaction": {"r²SCAN+rVV10": [4.3, 3.8, 3.4, 3.0], "rev-vdW-DF2": [3.7, 3.1, 2.7, 2.2], "optB88-vdW": [3.8, 3.2, 2.8, 1.8], "spread": [0.6, 0.7, 0.7, 1.2]}}, {"equation": "SiMe₃Cl → SiC₃H₉* + Cl*", "vibrations": "calculated and estimated", "over_its_transition_state_from_the_bound_molecule": {"log10_prefactor_per_second_at_250_C": 12.0, "log10_rate_constant_per_second": {"r²SCAN+rVV10": [7.8, 8.6, 9.1, 9.5], "rev-vdW-DF2": [7.9, 8.7, 9.2, 9.6], "optB88-vdW": [7.1, 8.0, 8.6, 9.1], "spread": [0.8, 0.7, 0.6, 0.5]}}, "log10_rate_per_site_per_second_if_it_were_the_only_reaction": {"r²SCAN+rVV10": [4.3, 3.8, 3.3, 3.0], "rev-vdW-DF2": [3.6, 3.0, 2.6, 2.1], "optB88-vdW": [3.6, 3.0, 2.6, 1.8], "spread": [0.7, 0.8, 0.7, 1.2]}}, {"equation": "SiMe₃Cl → C₃H₈ClSi* + H*, by C–H scission", "note": "By r²SCAN+rVV10 at 350 °C its H could return within a second, so its rate holds only if that H is carried off.", "vibrations": "calculated and estimated", "over_its_transition_state_from_the_bound_molecule": {"log10_prefactor_per_second_at_250_C": 12.2, "log10_rate_constant_per_second": {"r²SCAN+rVV10": [7.1, 8.1, 8.7, 9.2], "rev-vdW-DF2": [6.9, 7.9, 8.6, 9.1], "optB88-vdW": [5.8, 7.0, 7.9, 8.5], "spread": [1.3, 1.1, 0.8, 0.7]}}, "log10_rate_per_site_per_second_if_it_were_the_only_reaction": {"r²SCAN+rVV10": [4.0, 3.4, 3.0, 2.7], "rev-vdW-DF2": [2.6, 2.2, 2.0, 1.8], "optB88-vdW": [2.5, 2.1, 1.9, 1.7], "spread": [1.5, 1.3, 1.1, 1.0]}}]}, "run_times": ["placing of the adsorbate's starts, by geometry alone: 4 s on 4 vCPUs (AMD EPYC).", "relaxations with a learned potential, and not DFT, 2 runs (78 atoms): 1 to 20 s each on one shared H100.", "anneals by molecular dynamics, and relaxations with a learned potential, and not DFT, 4 runs (78 atoms): 18 to 59 s each on one shared H100.", "search for poses with the learned potential PET-MAD-S 1.6.0 and D3 (78 atoms): 735 s on 16 vCPUs (AMD EPYC).", "r²SCAN+rVV10 relaxation, with the learned potential PET-MAD choosing the steps, 11 runs (64 to 78 atoms): 94 to 383 s each on 16 vCPUs (AMD EPYC, Intel Xeon).", "r²SCAN+rVV10 single point, with a search for lower electronic states, 17 runs (64 to 78 atoms): 448 to 1,086 s each on 16 vCPUs (AMD EPYC, Intel Xeon).", "r²SCAN+rVV10 relaxation of a molecule in the DFT code, with the learned potential PET-MAD choosing the steps (14 atoms): 22 s on 8 vCPUs (AMD EPYC).", "r²SCAN+rVV10 single point of a molecule in the DFT code, with a search for lower electronic states (14 atoms): 24 s on 8 vCPUs (AMD EPYC).", "search for the step's paths with the learned potential PET-MAD and D3(BJ), 2 runs (78 atoms): 1,065 to 2,036 s each on 16 vCPUs (AMD EPYC).", "r²SCAN+rVV10 search for saddles and their ends in the DFT code, with the learned potential PET-MAD choosing the steps, 3 runs (78 atoms): 3,945 to 7,618 s each on 16 vCPUs (AMD EPYC).", "rev-vdW-DF2 single point, with a search for lower electronic states, 5 runs (64 to 78 atoms): 293 to 519 s each on 16 vCPUs (AMD EPYC).", "optB88-vdW single point, with a search for lower electronic states, 5 runs (64 to 78 atoms): 280 to 449 s each on 16 vCPUs (AMD EPYC).", "RPBE single point, with a search for lower electronic states, 5 runs (64 to 78 atoms): 272 to 461 s each on 16 vCPUs (AMD EPYC).", "rev-vdW-DF2 single point of a molecule in the DFT code, with a search for lower electronic states (14 atoms): 27 s on 8 vCPUs (AMD EPYC).", "optB88-vdW single point of a molecule in the DFT code, with a search for lower electronic states (14 atoms): 27 s on 8 vCPUs (AMD EPYC).", "RPBE single point of a molecule in the DFT code, with a search for lower electronic states (14 atoms): 15 s on 8 vCPUs (AMD EPYC).", "rev-vdW-DF2 single points on 3 structures in the DFT code, with a search for lower electronic states, 2 runs (78 atoms): 782 to 1,146 s each on 16 vCPUs (AMD EPYC).", "optB88-vdW single points on 3 structures in the DFT code, with a search for lower electronic states, 2 runs (78 atoms): 794 to 1,279 s each on 16 vCPUs (AMD EPYC).", "RPBE single points on 3 structures in the DFT code, with a search for lower electronic states, 2 runs (78 atoms): 757 to 1,100 s each on 16 vCPUs (AMD EPYC).", "rev-vdW-DF2 single points on 4 structures in the DFT code, with a search for lower electronic states (78 atoms): 1,875 s on 16 vCPUs (AMD EPYC).", "optB88-vdW single points on 4 structures in the DFT code, with a search for lower electronic states (78 atoms): 2,041 s on 16 vCPUs (AMD EPYC).", "RPBE single points on 4 structures in the DFT code, with a search for lower electronic states (78 atoms): 1,793 s on 16 vCPUs (AMD EPYC).", "r²SCAN+rVV10 force constants by finite differences in the DFT code, 7 runs (64 to 78 atoms): 351 to 5,141 s each on 16 vCPUs (AMD EPYC).", "r²SCAN+rVV10 force constants by finite differences in the DFT code (14 atoms): 515 s on 8 vCPUs (AMD EPYC)."]}